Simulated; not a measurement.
{"material": "amorphous SiO₂/largely crystalline HfO₂ with an oxide layer of 75% Ge and 25% Ta", "family": "dipole layers between amorphous silica and largely crystalline hafnia", "design": {"dopant": "Ta", "codopant": "Ge", "share": 75}, "added_cations_1e14_per_cm2": {"Ge": 5.44, "Ta": 1.81}, "method": "Learned potentials made this structure. NEP89 quenched the two films, and PET-MAD relaxed them, and then, with every mass set to 25 u, melted the middle of the stack at 5000 K, held it at 3200 K for 4.5 ps, cooled it to 1400 K in 9 ps and then to 100 K, and relaxed it. r²SCAN at 500 eV (PAW, Γ point, dipole correction) then relaxed it for up to 12 steps, towards 0.12 eV/Å. Atoms tagged 0 stayed where the potentials put them, and those tagged 2 moved as one body. The undoped stacks' and crystalline oxides' values were calculated beforehand in the DFT code, with the same PAW files. A threshold shift is the vacuum step of a blank, which is the same stack with a layer of HfO₂, less this stack's.", "check_against_measurements": "This method missed its check: for six elements, differences between mean shifts were 0.32 V off, where 0.25 was allowed and predicting no change gives 0.44. That supports a large change's direction, and not its size. The other quantities are unchecked. No measured shift was compared for Ge.", "limits": "There is no silicon channel, gate metal or fixed charge, and the layer was put at the interface by hand. The potentials have no explicit long-range electrostatics. PET-MAD's energies favour large dipoles more than r²SCAN's do, so it probably exaggerates differences between layers. The slab's free faces can set its gap. The melt's height is fixed by an assumed volume for each oxide, which the added thickness mostly repeats.", "note": "This is one small glass. Its step scatters from glass to glass by 0.6 to 1.2 V, depending on the layer, so only the mean of many is a prediction. A state's shares are as the DFT code divides it among the atoms, and another division would give other shares.", "zero_of_the_shifts": "The blank only adds HfO₂ to HfO₂, which should shift nothing, yet its vacuum step lies 0.26 ± 0.05 V from that of the stack with no layer, for an unknown cause. So the zero of these shifts is unsure by about that much, and those from the blank were mostly more negative than the measured ones. This layer's mean shift is negative from the blank and positive from the stack with no layer, so the calculation doesn't show which way it moves a threshold.", "threshold_shift_of_all_cells_V": {"mean": -0.209, "standard_error": 0.072, "cells": 126, "mean_from_the_stack_with_no_layer": 0.06}, "r2SCAN": {"vacuum_step_hafnia_less_silica_eV": -2.561, "slab_gap_eV": 1.147, "highest_filled_state_shares": {"O": 0.93, "Si": 0.07, "Hf": 0.0, "Ge": 0.0, "Ta": 0.0}, "lowest_empty_state_shares": {"O": 0.36, "Si": 0.01, "Hf": 0.12, "Ge": 0.04, "Ta": 0.48}, "threshold_shift_V": 0.707, "largest_force_left_eV_per_angstrom": 0.267, "dopants": {"Ge": {"effective_coordination_number": 4.25, "oxygen_bond_angstrom": 1.78, "share_of_its_oxygens_on_Si": 0.12, "share_of_its_oxygens_on_Hf": 0.92}, "Ta": {"effective_coordination_number": 5.05, "oxygen_bond_angstrom": 1.93, "share_of_its_oxygens_on_Si": 0.2, "share_of_its_oxygens_on_Hf": 0.7}}, "Si_O_Si_bridges": 44, "oxygens_on_one_Si": 8, "O_O_bonds": 0}, "structure_from_the_learned_potentials": {"cell_angstrom": [10.5, 10.5, 29.0], "elements": "O O O O O O O O O O Si O O Si O Si O Si Si Si O O Si O Si Si O O O O O O O O O Si Si Si Si O O O O Si Si Si Si O O O O O O Si O Si Si Si O Si Si O O O Si O O O O O O O Hf O O Hf O O O Hf Hf O Hf O Hf Hf Hf Hf O Hf O O Hf O O O Hf Hf Hf O O O O O O O O O O O O Hf Hf O Hf Hf O O O Hf O O Hf O O O O O Hf O O O O O O Hf O O Hf O O O O Hf Ge O O Ta O Ge O O O O O O O Ge O Ge O O O O Ta O Ge Ge O", "tags": "0000001010011001100101110011100000010111111100110101001010111010101111111112112222111122112121221122222111122212112212111111212121221221221122221111111111111111111111111", "positions_angstrom": [[5.554, 1.892, 6.113], [6.562, 4.452, 5.605], [10.26, 9.547, 7.55], [0.335, 1.472, 8.669], [4.855, 10.169, 7.477], [3.696, 0.195, 5.137], [0.691, 3.823, 12.509], [0.95, 10.071, 5.223], [1.343, 9.4, 12.711], [6.982, 8.707, 7.578], [5.445, 3.518, 6.407], [3.644, 9.054, 13.554], [4.988, 1.437, 10.536], [2.313, 3.588, 6.041], [0.058, 5.784, 7.816], [3.595, 7.188, 9.6], [2.598, 5.604, 12.327], [0.138, 5.9, 6.201], [1.889, 1.726, 8.273], [4.642, 8.64, 12.302], [4.656, 7.613, 8.382], [2.068, 7.227, 9.072], [2.576, 10.277, 13.337], [7.788, 3.276, 9.15], [2.177, 0.62, 5.597], [10.296, 10.442, 8.879], [7.352, 3.737, 12.579], [3.19, 0.822, 12.261], [9.436, 2.672, 10.888], [8.821, 9.131, 5.52], [3.919, 3.954, 5.949], [5.776, 3.847, 7.997], [0.394, 7.495, 5.852], [2.238, 0.575, 7.205], [6.264, 9.827, 5.337], [6.052, 0.279, 10.856], [7.304, 8.705, 5.965], [3.501, 1.782, 10.984], [0.532, 6.513, 9.229], [8.176, 9.383, 17.045], [8.757, 0.579, 9.138], [6.754, 5.367, 10.26], [3.894, 8.171, 10.925], [3.802, 4.891, 11.484], [7.601, 5.665, 6.047], [6.919, 4.729, 8.801], [8.322, 1.957, 9.93], [5.418, 7.372, 12.934], [7.612, 5.646, 7.669], [3.942, 5.665, 10.064], [9.173, 5.46, 5.6], [0.684, 1.2, 12.008], [2.057, 3.175, 7.588], [10.387, 9.056, 6.008], [0.314, 9.805, 10.273], [5.102, 0.3, 5.993], [6.772, 5.077, 11.866], [5.566, 8.991, 8.343], [0.839, 5.308, 10.345], [0.224, 10.146, 11.833], [10.321, 2.535, 12.183], [7.103, 7.134, 5.51], [5.203, 4.964, 12.271], [1.957, 2.213, 5.174], [1.042, 5.307, 11.934], [1.336, 4.87, 5.691], [6.014, 9.62, 9.739], [7.761, 6.26, 12.475], [3.372, 3.344, 11.335], [9.898, 7.454, 9.756], [2.644, 1.499, 9.664], [7.362, 1.189, 11.04], [3.033, 7.354, 16.268], [0.356, 10.429, 17.815], [8.866, 9.564, 19.826], [1.265, 7.227, 22.331], [8.169, 1.812, 20.288], [4.915, 0.711, 15.45], [8.265, 5.862, 23.807], [10.015, 4.562, 23.436], [4.768, 1.978, 22.334], [4.768, 5.859, 23.803], [3.196, 5.602, 19.734], [6.052, 1.512, 17.679], [9.812, 0.746, 19.591], [6.077, 10.093, 16.505], [6.513, 9.811, 23.433], [6.518, 4.566, 23.434], [5.654, 9.9, 12.163], [7.801, 8.385, 18.754], [6.514, 8.338, 22.041], [7.235, 6.15, 15.021], [1.264, 1.976, 22.335], [4.902, 7.175, 20.137], [1.264, 8.667, 23.856], [8.263, 0.609, 23.81], [6.293, 5.106, 16.7], [10.056, 6.226, 19.66], [10.013, 9.813, 23.434], [3.016, 3.088, 22.05], [10.015, 3.088, 22.048], [8.262, 8.668, 23.853], [4.769, 3.418, 23.86], [4.794, 6.433, 15.612], [1.184, 1.517, 20.118], [6.541, 6.559, 18.183], [9.751, 7.558, 18.092], [4.762, 0.609, 23.806], [10.015, 8.338, 22.044], [3.015, 8.34, 22.044], [1.373, 6.726, 20.169], [8.265, 7.226, 22.329], [3.032, 0.842, 19.657], [3.317, 9.444, 19.504], [4.764, 7.227, 22.329], [3.016, 4.562, 23.436], [7.234, 4.273, 19.142], [1.266, 5.858, 23.804], [8.984, 1.837, 18.035], [7.734, 3.192, 14.418], [4.396, 8.845, 16.935], [1.443, 8.549, 16.239], [1.401, 1.105, 16.393], [6.039, 9.336, 18.674], [8.266, 3.419, 23.86], [8.104, 6.805, 20.176], [10.012, 5.81, 21.848], [9.53, 7.728, 15.141], [8.265, 1.976, 22.336], [8.051, 3.949, 16.515], [1.264, 3.416, 23.863], [3.008, 0.56, 21.849], [4.876, 4.086, 17.513], [3.015, 5.811, 21.85], [10.011, 0.56, 21.851], [4.611, 2.394, 16.362], [4.765, 8.667, 23.857], [6.512, 0.561, 21.85], [6.488, 2.429, 19.397], [4.701, 1.85, 20.169], [1.262, 0.608, 23.808], [6.517, 5.811, 21.846], [6.518, 3.089, 22.047], [3.014, 9.814, 23.434], [9.347, 3.422, 17.556], [2.172, 0.49, 14.722], [9.968, 4.604, 18.657], [10.093, 8.858, 16.586], [9.269, 4.642, 14.416], [5.966, 7.294, 14.569], [2.255, 4.278, 18.592], [5.898, 3.515, 15.211], [0.413, 3.066, 16.689], [9.476, 2.15, 13.576], [2.699, 2.973, 15.873], [0.112, 6.37, 12.76], [7.582, 1.103, 14.814], [6.367, 5.688, 19.883], [9.278, 9.972, 12.649], [9.024, 0.46, 14.08], [4.906, 4.651, 20.108], [3.39, 6.952, 18.193], [1.874, 5.724, 16.17], [6.506, 8.842, 15.035], [9.076, 6.337, 13.852], [10.12, 0.024, 15.391], [1.896, 4.163, 16.885], [4.481, 8.41, 18.751], [2.962, 1.206, 17.66]]}, "structure_after_r2SCAN": {"cell_angstrom": [10.5, 10.5, 29.0], "elements": "O O O O O O O O O O Si O O Si O Si O Si Si Si O O Si O Si Si O O O O O O O O O Si Si Si Si O O O O Si Si Si Si O O O O O O Si O Si Si Si O Si Si O O O Si O O O O O O O Hf O O Hf O O O Hf Hf O Hf O Hf Hf Hf Hf O Hf O O Hf O O O Hf Hf Hf O O O O O O O O O O O O Hf Hf O Hf Hf O O O Hf O O Hf O O O O O Hf O O O O O O Hf O O Hf O O O O Hf Ge O O Ta O Ge O O O O O O O Ge O Ge O O O O Ta O Ge Ge O", "tags": "0000001010011001100101110011100000010111111100110101001010111010101111111112112222111122112121221122222111122212112212111111212121221221221122221111111111111111111111111", "positions_angstrom": [[5.554, 1.892, 6.113], [6.562, 4.452, 5.605], [10.26, 9.547, 7.55], [0.335, 1.472, 8.669], [4.855, 10.169, 7.477], [3.696, 0.195, 5.137], [0.735, 3.847, 12.463], [0.95, 10.071, 5.223], [1.32, 9.459, 12.738], [6.982, 8.707, 7.578], [5.445, 3.518, 6.407], [3.553, 9.088, 13.61], [5.006, 1.45, 10.471], [2.313, 3.588, 6.041], [0.058, 5.784, 7.816], [3.548, 7.228, 9.566], [2.64, 5.617, 12.329], [0.138, 5.9, 6.201], [1.889, 1.726, 8.273], [4.534, 8.711, 12.251], [4.656, 7.613, 8.382], [2.045, 7.251, 9.019], [2.514, 10.41, 13.345], [7.757, 3.295, 9.212], [2.177, 0.62, 5.597], [10.296, 10.442, 8.879], [7.441, 3.852, 12.391], [3.214, 0.842, 12.228], [9.48, 2.673, 10.83], [8.821, 9.131, 5.52], [3.919, 3.954, 5.949], [5.776, 3.847, 7.997], [0.394, 7.495, 5.852], [2.238, 0.575, 7.205], [6.264, 9.827, 5.337], [6.047, 0.288, 10.837], [7.304, 8.705, 5.965], [3.533, 1.813, 10.952], [0.501, 6.528, 9.23], [8.181, 9.615, 16.723], [8.758, 0.578, 9.168], [6.706, 5.477, 10.184], [3.77, 8.271, 10.888], [3.839, 4.926, 11.472], [7.601, 5.665, 6.047], [6.919, 4.729, 8.801], [8.318, 1.96, 9.942], [5.308, 7.422, 12.821], [7.612, 5.646, 7.669], [3.948, 5.732, 10.077], [9.173, 5.46, 5.6], [0.702, 1.212, 11.995], [2.057, 3.175, 7.588], [10.387, 9.056, 6.008], [0.393, 9.814, 10.236], [5.102, 0.3, 5.993], [6.777, 5.192, 11.765], [5.566, 8.991, 8.343], [0.944, 5.27, 10.272], [0.235, 10.157, 11.778], [10.369, 2.568, 12.118], [7.103, 7.134, 5.51], [5.245, 5.01, 12.255], [1.957, 2.213, 5.174], [1.109, 5.313, 11.852], [1.336, 4.87, 5.691], [6.027, 9.607, 9.749], [7.721, 6.414, 12.358], [3.445, 3.369, 11.326], [9.913, 7.411, 9.87], [2.638, 1.525, 9.669], [7.363, 1.193, 11.072], [3.082, 7.759, 15.586], [0.39, 10.399, 17.614], [8.705, 9.803, 19.493], [1.086, 7.507, 21.908], [8.054, 2.129, 19.688], [4.891, 0.929, 15.029], [8.086, 6.141, 23.384], [9.836, 4.842, 23.013], [4.589, 2.258, 21.911], [4.589, 6.138, 23.38], [3.028, 6.003, 19.227], [6.077, 1.614, 17.318], [9.67, 0.966, 19.244], [6.131, 10.362, 16.083], [6.334, 10.09, 23.01], [6.339, 4.845, 23.011], [5.555, 9.961, 12.152], [7.689, 8.623, 18.388], [6.335, 8.618, 21.618], [7.335, 6.281, 14.895], [1.085, 2.256, 21.912], [4.703, 7.473, 19.721], [1.085, 8.947, 23.433], [8.084, 0.889, 23.388], [6.334, 5.262, 16.471], [9.862, 6.364, 19.3], [9.834, 10.092, 23.011], [2.837, 3.367, 21.627], [9.836, 3.368, 21.625], [8.083, 8.947, 23.43], [4.59, 3.698, 23.438], [4.889, 6.571, 15.441], [1.033, 1.8, 19.753], [6.402, 6.806, 17.854], [9.604, 7.663, 17.745], [4.583, 0.888, 23.383], [9.836, 8.618, 21.621], [2.836, 8.619, 21.621], [1.174, 6.962, 19.744], [8.086, 7.506, 21.906], [2.87, 1.124, 19.254], [3.232, 9.76, 19.009], [4.585, 7.506, 21.906], [2.837, 4.842, 23.013], [7.219, 4.638, 18.975], [1.087, 6.137, 23.382], [9.665, 1.967, 17.404], [7.742, 3.306, 14.226], [4.371, 9.165, 16.444], [1.416, 8.745, 15.91], [1.082, 1.324, 16.258], [5.944, 9.54, 18.255], [8.087, 3.699, 23.438], [7.984, 7.112, 19.827], [9.834, 6.089, 21.426], [9.539, 7.851, 14.873], [8.086, 2.255, 21.913], [8.061, 4.023, 16.35], [1.086, 3.696, 23.441], [2.829, 0.84, 21.427], [5.158, 3.989, 17.383], [2.836, 6.091, 21.427], [9.832, 0.84, 21.428], [4.559, 2.56, 15.973], [4.586, 8.946, 23.434], [6.333, 0.84, 21.427], [6.209, 2.846, 18.909], [4.521, 2.128, 19.758], [1.083, 0.887, 23.385], [6.338, 6.09, 21.423], [6.339, 3.369, 21.624], [2.835, 10.093, 23.011], [9.577, 3.664, 17.114], [2.09, 0.723, 14.664], [10.044, 4.692, 18.396], [10.092, 8.963, 16.336], [9.271, 4.739, 14.245], [6.073, 7.397, 14.374], [2.312, 4.724, 17.918], [5.934, 3.73, 14.958], [0.55, 3.507, 16.073], [9.457, 2.203, 13.476], [2.969, 3.49, 15.262], [0.181, 6.415, 12.619], [7.508, 1.174, 14.634], [6.178, 5.977, 19.529], [9.241, 9.999, 12.495], [8.935, 0.513, 13.883], [4.704, 4.958, 19.67], [3.305, 7.29, 17.654], [1.922, 6.136, 15.479], [6.61, 8.975, 14.709], [9.126, 6.437, 13.64], [10.065, 0.127, 15.163], [2.024, 4.581, 16.19], [4.361, 8.687, 18.239], [2.778, 1.674, 17.29]]}, "run_times": ["melt and quench of 2 cells with the learned potential PET-MAD, 64 runs (169 atoms): 2,138 to 6,758 s each on 4 vCPUs (AMD EPYC, Intel Xeon).", "r²SCAN relaxation, 127 runs (169 atoms): 109 to 902 s each on 16 vCPUs (AMD EPYC, Intel Xeon).", "HSE06 single point, 4 runs (169 atoms): 449 to 876 s each on 16 vCPUs (AMD EPYC, Intel Xeon)."]}